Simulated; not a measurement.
{"material": "amorphous SiO₂/largely crystalline HfO₂ with an oxide layer of 75% Tl and 25% Al", "family": "dipole layers between amorphous silica and largely crystalline hafnia", "design": {"dopant": "Al", "codopant": "Tl", "share": 75}, "added_cations_1e14_per_cm2": {"Al": 1.81, "Tl": 5.44}, "method": "Learned potentials made this structure. NEP89 quenched the two films, and PET-MAD relaxed them, and then, with every mass set to 25 u, melted the middle of the stack at 5000 K, held it at 3200 K for 4.5 ps, cooled it to 1400 K in 9 ps and then to 100 K, and relaxed it. r²SCAN at 500 eV (PAW, Γ point, dipole correction) then relaxed it for up to 12 steps, towards 0.12 eV/Å. Atoms tagged 0 stayed where the potentials put them, and those tagged 2 moved as one body. The undoped stacks' and crystalline oxides' values were calculated beforehand in the DFT code, with the same PAW files. A threshold shift is the vacuum step of a blank, which is the same stack with a layer of HfO₂, less this stack's.", "check_against_measurements": "This method missed its check: for six elements, differences between mean shifts were 0.32 V off, where 0.25 was allowed and predicting no change gives 0.44. That supports a large change's direction, and not its size. The other quantities are unchecked. Measured with Al alone, in other stacks: +40 mV for each 10¹⁴/cm² (Suarez-Segovia et al., IEEE Electron Device Letters), and +0.12 V for 0.56 nm of its oxide (Zheng et al., IEEE Transactions on Electron Devices, 2022). No measured shift was compared for Tl.", "limits": "There is no silicon channel, gate metal or fixed charge, and the layer was put at the interface by hand. The potentials have no explicit long-range electrostatics. PET-MAD's energies favour large dipoles more than r²SCAN's do, so it probably exaggerates differences between layers. The slab's free faces can set its gap. The melt's height is fixed by an assumed volume for each oxide, which the added thickness mostly repeats.", "note": "This is one small glass. Its step scatters from glass to glass by 0.6 to 1.2 V, depending on the layer, so only the mean of many is a prediction. A state's shares are as the DFT code divides it among the atoms, and another division would give other shares.", "zero_of_the_shifts": "The blank only adds HfO₂ to HfO₂, which should shift nothing, yet its vacuum step lies 0.26 ± 0.05 V from that of the stack with no layer, for an unknown cause. So the zero of these shifts is unsure by about that much, and those from the blank were mostly more negative than the measured ones.", "threshold_shift_of_all_cells_V": {"mean": -1.077, "standard_error": 0.091, "cells": 123, "mean_from_the_stack_with_no_layer": -0.815}, "r2SCAN": {"vacuum_step_hafnia_less_silica_eV": -0.997, "slab_gap_eV": 3.408, "highest_filled_state_shares": {"O": 0.84, "Si": 0.04, "Hf": 0.01, "Tl": 0.1, "Al": 0.0}, "lowest_empty_state_shares": {"O": 0.32, "Si": 0.01, "Hf": 0.08, "Tl": 0.59, "Al": 0.0}, "threshold_shift_V": -0.269, "largest_force_left_eV_per_angstrom": 0.077, "dopants": {"Al": {"effective_coordination_number": 4.38, "oxygen_bond_angstrom": 1.805, "share_of_its_oxygens_on_Si": 0.33, "share_of_its_oxygens_on_Hf": 0.67}, "Tl": {"effective_coordination_number": 3.83, "oxygen_bond_angstrom": 2.721, "share_of_its_oxygens_on_Si": 0.48, "share_of_its_oxygens_on_Hf": 0.6}}, "Si_O_Si_bridges": 43, "oxygens_on_one_Si": 8, "O_O_bonds": 0}, "structure_from_the_learned_potentials": {"cell_angstrom": [10.5, 10.5, 29.0], "elements": "O O Si O O O O O O Si Si O Si Si Si O O O Si O O O Si O O O Si Si O O Si O O O Si O Si O O Si O O O O O Si O Si O Si Si O O Si Si Si O O O O O Si O O O O Si Si O O O O Hf O O Hf Hf O O Hf O O O Hf O O O O O O O O O Hf O O O Hf Hf O O Hf O Hf O O Hf O Hf O Hf O O O Hf O Hf Hf O O O O O Hf Hf O Hf Hf Hf Hf O O O O O O Hf O O O O Hf O O O Tl Al O O Tl Tl Tl O Tl Tl O Al O", "tags": "01111011100000101111101111100001011011100010001001100011011011101101010121122121111122211211222211222111122221212111122222112112111111221122222211111111111111", "positions_angstrom": [[4.499, 5.243, 8.066], [1.947, 2.766, 9.859], [5.13, 3.224, 11.7], [4.602, 6.166, 13.202], [7.194, 5.898, 14.142], [5.368, 9.921, 7.895], [6.074, 4.267, 12.489], [9.747, 0.133, 9.701], [9.978, 6.113, 10.702], [0.792, 3.009, 8.716], [7.914, 2.068, 6.442], [8.447, 5.785, 8.575], [2.76, 0.124, 5.701], [0.438, 2.083, 5.931], [9.024, 6.875, 9.642], [2.792, 8.955, 5.288], [1.243, 6.832, 12.621], [9.92, 8.068, 8.98], [0.171, 5.713, 12.114], [5.113, 6.397, 10.465], [10.25, 9.881, 7.025], [0.823, 3.657, 5.547], [4.855, 7.082, 11.899], [5.884, 0.819, 9.884], [7.812, 7.713, 10.353], [8.027, 1.92, 10.787], [2.337, 3.815, 11.041], [3.788, 9.513, 8.089], [1.086, 4.467, 7.997], [6.609, 2.054, 5.437], [2.963, 7.455, 6.119], [1.632, 9.4, 11.891], [4.731, 3.863, 5.811], [5.876, 1.854, 12.179], [4.475, 5.117, 9.657], [4.02, 1.155, 5.283], [2.056, 8.153, 12.893], [8.67, 8.1, 12.81], [6.041, 8.087, 12.235], [8.201, 5.135, 7.118], [9.337, 1.757, 5.688], [6.716, 5.608, 6.549], [10.348, 1.576, 11.9], [8.079, 3.522, 7.146], [2.84, 0.066, 7.321], [6.01, 0.874, 8.311], [5.213, 3.731, 10.143], [5.057, 2.26, 5.969], [9.622, 5.495, 6.348], [9.599, 1.592, 10.511], [6.798, 0.981, 11.178], [3.342, 8.028, 7.596], [1.396, 0.926, 5.241], [5.08, 5.308, 6.536], [3.153, 9.68, 11.242], [5.83, 5.211, 13.784], [7.493, 1.018, 7.632], [4.018, 0.137, 12.084], [3.521, 3.23, 12.033], [1.676, 6.366, 6.136], [2.969, 5.099, 10.264], [7.542, 8.472, 11.765], [9.925, 2.856, 9.538], [4.261, 6.503, 5.738], [3.326, 9.564, 9.665], [5.235, 4.345, 14.992], [0.707, 5.04, 6.485], [9.978, 9.599, 8.486], [0.707, 1.94, 7.513], [9.113, 0.044, 16.416], [5.08, 1.998, 7.582], [7.418, 10.107, 11.733], [9.0, 4.606, 22.22], [1.866, 6.491, 16.731], [10.319, 4.562, 17.658], [3.748, 2.019, 23.325], [7.248, 2.02, 23.327], [9.597, 5.51, 13.272], [5.497, 5.968, 23.7], [1.406, 5.603, 18.498], [2.727, 1.825, 19.076], [7.542, 3.396, 18.172], [6.99, 5.512, 17.048], [9.304, 8.545, 16.572], [0.244, 8.743, 21.944], [9.001, 3.164, 23.749], [3.748, 8.742, 21.941], [2.356, 8.571, 14.401], [5.394, 2.176, 19.851], [3.752, 6.02, 21.742], [8.239, 7.564, 18.061], [6.699, 9.534, 17.37], [7.242, 8.741, 21.942], [8.993, 9.855, 22.227], [7.246, 6.022, 21.742], [8.994, 0.72, 23.7], [2.042, 4.33, 20.021], [0.458, 8.439, 19.603], [5.496, 9.858, 22.23], [7.252, 3.492, 21.934], [1.997, 3.162, 23.743], [2.668, 8.232, 16.421], [5.447, 9.872, 20.111], [3.902, 3.474, 19.29], [8.736, 4.24, 20.142], [0.248, 6.023, 21.74], [5.501, 4.608, 22.218], [5.497, 0.723, 23.706], [0.245, 7.265, 23.33], [9.107, 9.305, 20.073], [3.746, 7.266, 23.33], [4.489, 7.582, 16.161], [8.992, 8.41, 23.754], [5.295, 4.827, 20.141], [7.3, 2.453, 19.894], [1.936, 9.835, 20.13], [8.681, 5.284, 18.432], [0.246, 2.019, 23.324], [1.996, 5.966, 23.696], [3.75, 3.49, 21.932], [1.996, 0.72, 23.697], [0.244, 0.771, 21.74], [7.628, 8.027, 15.414], [7.176, 9.169, 19.313], [7.243, 7.266, 23.331], [0.596, 8.899, 17.642], [6.169, 3.568, 16.64], [1.996, 9.854, 22.225], [6.347, 7.434, 16.824], [4.234, 6.554, 19.724], [3.587, 5.356, 18.321], [10.269, 6.591, 19.186], [4.489, 3.113, 17.414], [7.699, 0.762, 18.855], [3.754, 0.771, 21.743], [1.996, 8.409, 23.753], [3.625, 0.129, 19.391], [2.276, 7.274, 19.507], [7.244, 0.772, 21.743], [0.248, 3.492, 21.93], [5.493, 8.413, 23.759], [2.0, 4.606, 22.218], [8.997, 5.968, 23.698], [5.499, 3.166, 23.745], [6.829, 1.801, 16.045], [0.929, 1.045, 16.739], [7.56, 0.589, 17.044], [3.481, 8.017, 11.894], [1.074, 4.356, 11.901], [8.765, 3.168, 13.497], [2.638, 4.503, 15.303], [10.154, 10.366, 13.523], [5.762, 7.552, 18.926], [0.266, 2.185, 19.647], [5.001, 0.037, 14.286], [3.31, 9.748, 17.644], [8.666, 6.922, 14.161], [10.052, 7.466, 15.173]]}, "structure_after_r2SCAN": {"cell_angstrom": [10.5, 10.5, 29.0], "elements": "O O Si O O O O O O Si Si O Si Si Si O O O Si O O O Si O O O Si Si O O Si O O O Si O Si O O Si O O O O O Si O Si O Si Si O O Si Si Si O O O O O Si O O O O Si Si O O O O Hf O O Hf Hf O O Hf O O O Hf O O O O O O O O O Hf O O O Hf Hf O O Hf O Hf O O Hf O Hf O Hf O O O Hf O Hf Hf O O O O O Hf Hf O Hf Hf Hf Hf O O O O O O Hf O O O O Hf O O O Tl Al O O Tl Tl Tl O Tl Tl O Al O", "tags": "01111011100000101111101111100001011011100010001001100011011011101101010121122121111122211211222211222111122221212111122222112112111111221122222211111111111111", "positions_angstrom": [[4.499, 5.243, 8.066], [1.97, 2.732, 9.819], [5.112, 3.136, 11.658], [4.627, 6.084, 13.217], [7.212, 5.709, 14.094], [5.368, 9.921, 7.895], [6.057, 4.204, 12.397], [9.746, 0.124, 9.686], [9.991, 6.07, 10.68], [0.792, 3.009, 8.716], [7.914, 2.068, 6.442], [8.447, 5.785, 8.575], [2.76, 0.124, 5.701], [0.438, 2.083, 5.931], [9.031, 6.856, 9.651], [2.792, 8.955, 5.288], [1.254, 6.736, 12.586], [9.907, 8.055, 8.985], [0.17, 5.636, 12.089], [5.136, 6.32, 10.476], [10.32, 9.848, 7.036], [0.823, 3.657, 5.547], [4.866, 6.999, 11.913], [5.928, 0.812, 9.88], [7.817, 7.671, 10.374], [8.063, 1.886, 10.849], [2.337, 3.762, 11.024], [3.788, 9.513, 8.089], [1.086, 4.467, 7.997], [6.609, 2.054, 5.437], [2.963, 7.455, 6.119], [1.636, 9.307, 11.891], [4.731, 3.863, 5.811], [5.862, 1.784, 12.178], [4.475, 5.064, 9.654], [4.02, 1.155, 5.283], [2.059, 8.05, 12.88], [8.629, 8.036, 12.854], [6.029, 8.037, 12.234], [8.201, 5.135, 7.118], [9.337, 1.757, 5.688], [6.716, 5.608, 6.549], [10.414, 1.511, 11.898], [8.079, 3.522, 7.146], [2.84, 0.066, 7.321], [6.01, 0.874, 8.311], [5.18, 3.647, 10.096], [5.057, 2.26, 5.969], [9.622, 5.495, 6.348], [9.631, 1.564, 10.534], [6.821, 0.944, 11.193], [3.342, 8.028, 7.596], [1.396, 0.926, 5.241], [5.08, 5.308, 6.536], [3.157, 9.607, 11.253], [5.828, 5.064, 13.747], [7.493, 1.018, 7.632], [4.008, 0.053, 12.118], [3.51, 3.157, 12.009], [1.676, 6.366, 6.136], [2.97, 5.059, 10.264], [7.535, 8.423, 11.783], [9.938, 2.84, 9.56], [4.261, 6.503, 5.738], [3.33, 9.542, 9.669], [5.244, 4.125, 14.908], [0.707, 5.04, 6.485], [9.991, 9.581, 8.488], [0.707, 1.94, 7.513], [8.986, -0.234, 16.454], [5.08, 1.998, 7.582], [7.42, 10.055, 11.73], [8.847, 4.25, 22.23], [1.722, 6.244, 16.778], [10.16, 4.255, 17.669], [3.596, 1.664, 23.335], [7.096, 1.664, 23.337], [9.594, 5.437, 13.243], [5.344, 5.613, 23.71], [1.242, 5.304, 18.512], [2.567, 1.497, 18.991], [7.323, 3.103, 18.198], [6.91, 5.204, 16.998], [9.193, 8.299, 16.632], [0.092, 8.387, 21.954], [8.848, 2.808, 23.759], [3.595, 8.386, 21.951], [2.353, 8.419, 14.403], [5.17, 1.765, 19.768], [3.599, 5.664, 21.751], [8.081, 7.255, 18.093], [6.573, 9.223, 17.394], [7.09, 8.385, 21.952], [8.84, 9.499, 22.237], [7.093, 5.666, 21.751], [8.841, 0.364, 23.709], [1.89, 3.98, 20.006], [0.331, 8.128, 19.656], [5.343, 9.503, 22.24], [7.1, 3.136, 21.943], [1.844, 2.806, 23.753], [2.578, 7.944, 16.417], [5.302, 9.507, 20.132], [3.732, 3.145, 19.229], [8.591, 3.894, 20.144], [0.096, 5.667, 21.75], [5.348, 4.252, 22.228], [5.344, 0.368, 23.716], [0.092, 6.91, 23.34], [8.956, 8.978, 20.093], [3.594, 6.91, 23.34], [4.368, 7.225, 16.174], [8.839, 8.054, 23.764], [5.131, 4.451, 20.137], [7.082, 2.132, 19.896], [1.821, 9.516, 20.144], [8.537, 4.986, 18.459], [0.094, 1.663, 23.334], [1.843, 5.611, 23.706], [3.598, 3.135, 21.941], [1.844, 0.364, 23.707], [0.091, 0.416, 21.75], [7.544, 7.758, 15.454], [7.039, 8.836, 19.335], [7.09, 6.91, 23.341], [0.462, 8.636, 17.719], [6.066, 3.273, 16.591], [1.843, 9.498, 22.235], [6.243, 7.119, 16.838], [4.081, 6.212, 19.739], [3.414, 5.053, 18.322], [10.108, 6.29, 19.197], [4.341, 2.894, 17.322], [7.538, 0.458, 18.886], [3.601, 0.416, 21.752], [1.843, 8.053, 23.762], [3.516, -0.162, 19.432], [2.117, 6.932, 19.58], [7.091, 0.416, 21.753], [0.096, 3.136, 21.939], [5.341, 8.057, 23.769], [1.847, 4.25, 22.228], [8.844, 5.613, 23.708], [5.346, 2.81, 23.754], [6.684, 1.477, 16.058], [1.023, 0.627, 16.82], [7.43, 0.285, 17.078], [3.489, 7.93, 11.887], [1.055, 4.277, 11.861], [8.778, 3.137, 13.558], [2.689, 4.238, 15.409], [10.159, 10.304, 13.552], [5.612, 7.197, 18.923], [0.086, 1.891, 19.634], [5.057, -0.268, 14.29], [3.207, 9.417, 17.684], [8.629, 6.809, 14.163], [10.013, 7.36, 15.174]]}, "run_times": ["melt and quench of 2 cells with the learned potential PET-MAD, 64 runs (158 atoms): 2,006 to 5,754 s each on 4 vCPUs (AMD EPYC, Intel Xeon).", "r²SCAN relaxation, 123 runs (158 atoms): 98 to 1,261 s each on 16 vCPUs (AMD EPYC, Intel Xeon).", "HSE06 single point, 4 runs (158 atoms): 378 to 661 s each on 16 vCPUs (AMD EPYC, Intel Xeon)."]}